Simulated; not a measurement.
{"material": "amorphous Sn₀.₉Hf₀.₁O₁.₂₂N₀.₅₂ on GaN", "family": "amorphous insulators on GaN and silicon carbide", "design": {"channel": "GaN", "host": "Sn", "guest": "Hf", "share": 0.1, "nitrogen": 0.3}, "what": "one cell of amorphous Sn₀.₉Hf₀.₁O₁.₂₂N₀.₅₂", "formula": "Hf4Sn37N22O49", "method": "Quenched from the melt with the learned potential PET-MAD, which also gave the vibrations, and relaxed with its cell in r²SCAN (our DFT code). The gap with vibrations is from one snapshot, so its difference from the gap at rest is noisy. A gap is at Γ. It passes over one filled level for every 20 anions, and up to as many empty ones that are spread over fewer than ten atoms. The optical permittivity is from r²SCAN in VASP.", "check_against_measurements": {"summary": "Barriers for holes were compared with 18 photoemission values from three groups, mostly of simple oxides on GaN. A change of insulator within one group's values was 0.63 eV off, against 1.03 eV for predicting no change, but among the metal oxides alone it was hardly better than predicting no change. Barriers for electrons failed the same check (1.6 eV off, no better than no change), and oxynitrides, the interface's own dipole and the other properties are unchecked.", "properties": {"barrier for holes": {"bar": "missed, with an error in a change of 0.63 eV, where 0.5 was allowed and predicting no change gives 1.03", "least_change_taken_as_resolved": "0.65 eV"}}, "failed": {"barrier for electrons": "an error in a change of 1.63 eV, against a bar of 0.50 and 1.60 for predicting no change"}}, "caveats": ["The hybrid's gaps of these glasses can miss those of real films by about 2 eV either way. Silica's is 9.9 eV against a measured 8.9 (Afanas'ev and Stesmans, 2000), and MgO's barriers on GaN are 2.3 eV for holes and 0.1 for electrons, against a measured 1.2 and 2.8 (Supardan and colleagues, 2019)."], "caution": "Some of these results are doubtful; see the notes after them.", "quench_ps": 13.8, "partly_crystallised": false, "density_g_cm3": 6.239, "optical_permittivity_zz": 10.518, "gap_ev": {"r2scan": 2.18, "hse06": 3.017, "dielectric_dependent_pbe0": 2.531, "dielectric_dependent_pbe0_with_vibrations": 2.436}, "cations": {"Hf": {"anions_around": 7.0, "median_bond_angstrom": 2.174}, "Sn": {"anions_around": 5.054, "median_bond_angstrom": 2.073}}, "largest_force_left_ev_angstrom": 0.031, "structure_from_learned_potential": {"lattice_angstrom": [[11.762, 0.0, 0.0], [0.0, 11.762, 0.0], [0.0, 0.0, 11.762]], "sites_fractional": [["Sn", 0.1266, 0.9685, 0.9629], ["Hf", 0.0341, 0.4218, 0.1332], ["O", 0.6779, 0.3384, 0.3713], ["Sn", 0.4252, 0.6887, 0.1471], ["N", 0.0427, 0.3583, 0.4974], ["O", 0.7078, 0.8976, 0.8499], ["Sn", 0.4519, 0.0871, 0.6051], ["Sn", 0.2956, 0.6267, 0.4154], ["Sn", 0.8334, 0.211, 0.1772], ["O", 0.2282, 0.2165, 0.2308], ["Sn", 0.9596, 0.2609, 0.6083], ["N", 0.9448, 0.4001, 0.7279], ["N", 0.7627, 0.1868, 0.8393], ["O", 0.0943, 0.8896, 0.5088], ["N", 0.8791, 0.0434, 0.1863], ["O", 0.883, 0.8013, 0.3441], ["O", 0.7283, 0.4853, 0.9725], ["N", 0.669, 0.2136, 0.1346], ["O", 0.7973, 0.6997, 0.0332], ["Sn", 0.1788, 0.6526, 0.9971], ["N", 0.0498, 0.1105, 0.3814], ["N", 0.5435, 0.3288, 0.9078], ["N", 0.6826, 0.4651, 0.7064], ["Sn", 0.1667, 0.0396, 0.4874], ["O", 0.0833, 0.1347, 0.622], ["Sn", 0.7674, 0.6932, 0.4342], ["N", 0.4884, 0.9232, 0.526], ["O", 0.5031, 0.4319, 0.5124], ["O", 0.6215, 0.69, 0.8836], ["O", 0.664, 0.8239, 0.3711], ["O", 0.396, 0.8376, 0.2087], ["Sn", 0.7709, 0.9355, 0.2762], ["Sn", 0.7122, 0.7579, 0.7456], ["Sn", 0.5517, 0.548, 0.6273], ["O", 0.5885, 0.684, 0.1109], ["O", 0.4756, 0.0094, 0.7594], ["Sn", 0.2146, 0.1487, 0.7381], ["Sn", 0.0848, 0.4002, 0.8609], ["O", 0.545, 0.7192, 0.6894], ["Hf", 0.2617, 0.1996, 0.0649], ["Sn", 0.6748, 0.1998, 0.4682], ["Sn", 0.5316, 0.3171, 0.082], ["O", 0.1038, 0.0967, 0.0796], ["O", 0.6378, 0.0735, 0.6366], ["O", 0.6309, 0.5942, 0.4828], ["O", 0.548, 0.0648, 0.9548], ["Sn", 0.5727, 0.0672, 0.1314], ["O", 0.2898, 0.0176, 0.0364], ["N", 0.1249, 0.6396, 0.3895], ["Sn", 0.3955, 0.9939, 0.9088], ["Sn", 0.7187, 0.5645, 0.1289], ["O", 0.2846, 0.0325, 0.6132], ["N", 0.6655, 0.923, 0.1345], ["O", 0.2553, 0.2232, 0.4467], ["Sn", 0.3687, 0.3308, 0.5144], ["Sn", 0.3956, 0.3444, 0.8227], ["O", 0.5832, 0.4554, 0.1724], ["Sn", 0.8356, 0.5191, 0.6527], ["Sn", 0.0533, 0.5283, 0.5009], ["N", 0.3599, 0.2482, 0.6759], ["Sn", 0.6686, 0.9305, 0.5203], ["O", 0.3561, 0.3722, 0.0703], ["N", 0.4322, 0.1772, 0.1334], ["O", 0.231, 0.9981, 0.8268], ["N", 0.3984, 0.578, 0.2823], ["O", 0.3972, 0.6319, 0.5586], ["O", 0.4746, 0.8452, 0.9473], ["O", 0.2415, 0.4334, 0.7999], ["Sn", 0.8777, 0.5724, 0.9372], ["N", 0.051, 0.5537, 0.9337], ["Sn", 0.1041, 0.2725, 0.3611], ["Sn", 0.4475, 0.696, 0.8599], ["N", 0.7613, 0.803, 0.5884], ["O", 0.8416, 0.6455, 0.7811], ["O", 0.9612, 0.3075, 0.249], ["O", 0.1464, 0.4158, 0.2791], ["O", 0.7979, 0.253, 0.5713], ["Sn", 0.6502, 0.0585, 0.8126], ["N", 0.492, 0.1937, 0.4729], ["Sn", 0.9238, 0.1783, 0.9028], ["Hf", 0.3834, 0.17, 0.312], ["O", 0.0749, 0.2319, 0.8196], ["Sn", 0.4218, 0.9053, 0.3579], ["N", 0.3113, 0.7344, 0.7525], ["Sn", 0.6581, 0.8103, 0.0079], ["O", 0.1147, 0.8064, 0.9917], ["O", 0.7172, 0.5823, 0.2968], ["N", 0.7332, 0.0464, 0.4106], ["O", 0.4318, 0.512, 0.7515], ["Sn", 0.0446, 0.0353, 0.2285], ["O", 0.4061, 0.3523, 0.3225], ["O", 0.1068, 0.5842, 0.6532], ["Sn", 0.0534, 0.7961, 0.3783], ["O", 0.9801, 0.0199, 0.8928], ["O", 0.2974, 0.0228, 0.367], ["O", 0.8935, 0.5162, 0.1159], ["N", 0.3534, 0.6354, 0.9973], ["Sn", 0.3007, 0.4476, 0.2099], ["O", 0.5069, 0.0388, 0.293], ["N", 0.8931, 0.3871, 0.8446], ["Hf", 0.5837, 0.471, 0.3542], ["O", 0.3069, 0.2062, 0.891], ["O", 0.2639, 0.4743, 0.5191], ["Sn", 0.2693, 0.5679, 0.6845], ["O", 0.136, 0.3356, 0.0225], ["O", 0.3175, 0.7958, 0.4475], ["N", 0.888, 0.5861, 0.5065], ["Sn", 0.7061, 0.36, 0.8476], ["O", 0.1713, 0.5529, 0.1353], ["O", 0.9171, 0.2733, 0.0419], ["Sn", 0.3965, 0.7996, 0.611], ["O", 0.1005, 0.8786, 0.2403]]}, "structure_after_r2scan": {"lattice_angstrom": [[11.424, 0.244, -0.134], [0.244, 11.834, 0.139], [-0.134, 0.139, 12.211]], "sites_fractional": [["Sn", 0.1254, 0.974, 0.9631], ["Hf", 0.0326, 0.4224, 0.13], ["O", 0.6817, 0.3338, 0.3675], ["Sn", 0.4224, 0.6972, 0.1583], ["N", 0.0277, 0.3555, 0.4796], ["O", 0.7108, 0.8959, 0.8477], ["Sn", 0.4582, 0.0821, 0.6062], ["Sn", 0.3007, 0.6234, 0.4166], ["Sn", 0.8355, 0.2083, 0.1646], ["O", 0.2265, 0.2039, 0.2309], ["Sn", 0.9553, 0.2666, 0.5986], ["N", 0.952, 0.3938, 0.7231], ["N", 0.754, 0.1962, 0.8344], ["O", 0.1109, 0.8858, 0.5054], ["N", 0.8759, 0.0415, 0.1937], ["O", 0.8723, 0.8025, 0.3528], ["O", 0.7285, 0.4938, 0.968], ["N", 0.6638, 0.2145, 0.1424], ["O", 0.7954, 0.7059, 0.034], ["Sn", 0.1666, 0.6562, 0.006], ["N", 0.0528, 0.1049, 0.3756], ["N", 0.5396, 0.3486, 0.9144], ["N", 0.6887, 0.4734, 0.7056], ["Sn", 0.1763, 0.0373, 0.4819], ["O", 0.0782, 0.1357, 0.6145], ["Sn", 0.7573, 0.688, 0.4345], ["N", 0.4966, 0.9236, 0.5367], ["O", 0.4993, 0.4309, 0.5012], ["O", 0.6104, 0.7041, 0.879], ["O", 0.6443, 0.8299, 0.3767], ["O", 0.4085, 0.8454, 0.2184], ["Sn", 0.7656, 0.9379, 0.2819], ["Sn", 0.7031, 0.7579, 0.7432], ["Sn", 0.5485, 0.5396, 0.6178], ["O", 0.5822, 0.6878, 0.0983], ["O", 0.4802, 0.0313, 0.767], ["Sn", 0.2098, 0.1419, 0.7287], ["Sn", 0.085, 0.398, 0.8657], ["O", 0.5481, 0.7058, 0.6716], ["Hf", 0.2554, 0.1977, 0.0698], ["Sn", 0.6782, 0.1955, 0.4613], ["Sn", 0.5256, 0.32, 0.0818], ["O", 0.0958, 0.0947, 0.0827], ["O", 0.6495, 0.0613, 0.6427], ["O", 0.6195, 0.5907, 0.4734], ["O", 0.5618, 0.0694, 0.9581], ["Sn", 0.5748, 0.0679, 0.13], ["O", 0.2871, 0.0201, 0.0348], ["N", 0.1247, 0.6432, 0.3922], ["Sn", 0.3977, 0.0245, 0.9115], ["Sn", 0.7127, 0.5663, 0.1289], ["O", 0.2869, 0.0279, 0.6143], ["N", 0.6666, 0.9186, 0.1377], ["O", 0.2564, 0.2196, 0.4412], ["Sn", 0.3665, 0.3268, 0.5133], ["Sn", 0.3963, 0.3333, 0.818], ["O", 0.5852, 0.4552, 0.1703], ["Sn", 0.8463, 0.5287, 0.6581], ["Sn", 0.0641, 0.5197, 0.4922], ["N", 0.3517, 0.2446, 0.6752], ["Sn", 0.6819, 0.9307, 0.5314], ["O", 0.3492, 0.3763, 0.0809], ["N", 0.43, 0.1752, 0.1338], ["O", 0.2318, 0.002, 0.8291], ["N", 0.4005, 0.5776, 0.2835], ["O", 0.3715, 0.6227, 0.5717], ["O", 0.4719, 0.8659, 0.9516], ["O", 0.2463, 0.4409, 0.8243], ["Sn", 0.8708, 0.5849, 0.9417], ["N", 0.0452, 0.5499, 0.941], ["Sn", 0.0993, 0.2677, 0.3547], ["Sn", 0.4326, 0.7196, 0.8819], ["N", 0.7669, 0.7902, 0.591], ["O", 0.8419, 0.6478, 0.785], ["O", 0.9623, 0.3018, 0.2352], ["O", 0.1424, 0.4085, 0.2708], ["O", 0.7903, 0.2418, 0.5756], ["Sn", 0.6569, 0.0605, 0.8132], ["N", 0.4937, 0.1908, 0.4782], ["Sn", 0.9221, 0.1907, 0.8924], ["Hf", 0.3879, 0.1667, 0.3123], ["O", 0.0904, 0.229, 0.8236], ["Sn", 0.4548, 0.9002, 0.3641], ["N", 0.313, 0.7377, 0.7551], ["Sn", 0.6556, 0.8201, 0.0046], ["O", 0.1027, 0.8131, 0.9925], ["O", 0.7087, 0.587, 0.2933], ["N", 0.746, 0.0393, 0.4192], ["O", 0.4277, 0.4792, 0.7234], ["Sn", 0.0491, 0.0306, 0.2285], ["O", 0.4138, 0.3461, 0.3159], ["O", 0.1141, 0.5607, 0.6466], ["Sn", 0.0493, 0.7983, 0.3845], ["O", 0.9755, 0.0298, 0.8923], ["O", 0.3155, 0.0182, 0.3753], ["O", 0.8866, 0.5182, 0.1205], ["N", 0.3452, 0.6551, 0.0116], ["Sn", 0.3013, 0.4501, 0.2168], ["O", 0.5226, 0.042, 0.2952], ["N", 0.9004, 0.3744, 0.8363], ["Hf", 0.5808, 0.4684, 0.3486], ["O", 0.3252, 0.1982, 0.9017], ["O", 0.255, 0.4629, 0.4756], ["Sn", 0.2716, 0.5737, 0.707], ["O", 0.1317, 0.3322, 0.0229], ["O", 0.3507, 0.785, 0.4414], ["N", 0.8905, 0.5847, 0.5095], ["Sn", 0.702, 0.3713, 0.847], ["O", 0.163, 0.5542, 0.1389], ["O", 0.9056, 0.2764, 0.0317], ["Sn", 0.399, 0.7954, 0.6086], ["O", 0.0992, 0.8708, 0.2475]]}, "notes_on_the_results": {"known_limit": "Against 12 measured cases on GaN and SiC, ten of this method's conduction edges were within about 0.8 eV, as often high as low. MgO's was about 3 eV too low, and that of an oxide of Al and Ti 1.5 eV too high. So a change in the barrier for electrons between insulators was no better than predicting none. "}, "run_times": ["r²SCAN and HSE06 on the channel's crystal in our DFT code (4 atoms): 11 s on 16 vCPUs (Intel Xeon).", "melt, quench and vibrations of the glass with PET-MAD, 6 runs (112 atoms): 2,591 to 2,926 s each on 4 vCPUs (AMD EPYC).", "r²SCAN relaxation of the glass in our DFT code, 6 runs (112 atoms): 140 to 654 s each on 16 vCPUs (AMD EPYC, Intel Xeon).", "levels of the glass in our DFT code, once with HSE06 and twice with dielectric-dependent PBE0, 5 runs (112 atoms): 381 to 610 s each on 16 vCPUs (AMD EPYC, Intel Xeon).", "melt and quench of the insulator on the channel with PET-MAD, 10 runs (291 atoms): 1,044 to 2,365 s each on 16 vCPUs (AMD EPYC).", "r²SCAN relaxation of the stack in our DFT code, 10 runs (381 atoms): 440 to 945 s each on 16 vCPUs (AMD EPYC, Intel Xeon)."]}